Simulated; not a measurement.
{"formula": "Ba2TiS4", "space_group": "Pnma", "property": "surface energy and band edges", "of": {"face": "(1 0 0)", "termination": "S (out of BaS), with Ba (out of BaS) at 0.39 Å, Ba at 1.38 Å, 2 S at 1.69 Å, S at 1.92 Å, Ti at 2.24 Å, Ti at 2.64 Å, S at 2.96 Å, 2 S at 3.19 Å, Ba at 3.50 Å, BaS at 4.51 Å, BaS at 4.91 Å and Ba at 5.92 Å beneath it as cut"}, "method": {"name": "r²SCAN+rVV10 on a slab, with HSE06 for the band edges that are marked so", "program": "dft", "known_error": "In our tests on ten faces, ionisation energies were on average 0.4 eV off in HSE06 and 0.8 in r²SCAN, and up to 1.1 and 1.7 too low (MgO), and seven faces' affinities 0.3 and 0.4 eV off on average, and up to 0.9 and 1.2; the surface energy is untested."}, "notes": ["The band edges are the crystal's own, and leave out the face's states in the gap.", "The cut isn't flat, but goes round some atoms.", "The cut breaks 19.0 Ba–S (3.15 to 3.71 Å) bonds per nm², for the two new faces together.", "The slab is bare and stoichiometric. A learned potential (PET-OMat) chose its cut and starting positions, from which r²SCAN+rVV10 relaxed it, with its middle held. A reconstruction may have been missed.", "The remaining notes are on the crystal's structure and ground state.", "The gap in r²SCAN+rVV10 is typically 20 to 30% too narrow, by our tests."], "caution": "Some of these results are doubtful; see the notes after them.", "structure": {"cell": {"a": 9.083, "b": 6.815, "c": 12.329}, "sites": [["Ba", "4c", 0.0246, 0.25, 0.1734], ["Ba", "4c", 0.367, 0.25, 0.9168], ["Ti", "4c", 0.2721, 0.25, 0.5737], ["S", "4c", 0.0187, 0.25, 0.9067], ["S", "4c", 0.1927, 0.25, 0.4009], ["S", "8d", 0.1672, 0.5096, 0.6503]], "relaxed_in": "r²SCAN+rVV10", "starting_structure": "a measured one from the Crystallography Open Database", "slab": {"atoms": 84, "thickness_A": 27.2, "surface_cell": {"a": 6.82, "b": 12.33, "gamma": 90.0}}}, "values": {"surface_energy_J_per_m2": 0.67, "ionisation_energy_eV": 4.93, "electron_affinity_eV": 2.53, "ionisation_energy_hse06_eV": 5.22, "electron_affinity_hse06_eV": 2.27, "gap_at_face_eV": 2.29, "filled_surface_states_above_valence_top_eV": 0.11, "tensile_surface_stress_averaged_over_directions_N_per_m": 0.6, "outer_atoms_move_out_from_slab_middle_A": {"S": -0.26}}, "ground_state": {"method": "r²SCAN+rVV10", "program": "dft", "energy_above_hull_meV_per_atom": 0, "magnetic_order": "none"}, "notes_on_the_results": {"notes": ["Relaxing moves S atoms by up to 1.1 Å, so the values are of a face that has rearranged, and may no longer end as it was cut.", "Another cut of this face gives 0.71 J/m².", "The remaining notes are on the crystal's structure and ground state.", "Learned potentials relaxed some other structures of this formula and put them higher, and DFT didn't calculate them, so one may still be lower."]}, "run_times": {"this_property": ["The learned potential PET-OMat, first guess at the structure, which DFT may not use (28 atoms): 11 s on 4 vCPUs (AMD EPYC).", "The learned potential PET-OMat, screening and relaxations of candidate slabs, 4 runs: from 89 s (at most 128 atoms, 1 face) to 8.0 min (at most 128 atoms, 13 faces) on 16 vCPUs (AMD EPYC), summing to 16 min.", "r²SCAN+rVV10 relaxation in a fixed cell, 8 runs (cell with vacuum): from 23 s (28 atoms, 6 k-points, 4 steps) to 2.6 min (84 atoms, 6 k-points, 5 steps) on 16 vCPUs (AMD EPYC), summing to 9.3 min.", "r²SCAN+rVV10 single point, 5 runs (28 atoms): from 20 s (18 k-points) to 43 s (9 k-points, cell with vacuum) on 4 vCPUs (AMD EPYC), summing to 2.2 min.", "r²SCAN+rVV10 single point, 10 runs (cell with vacuum): from 16 s (56 atoms, 2 k-points) to 50 s (84 atoms, 6 k-points) on 16 vCPUs (AMD EPYC), summing to 5.3 min.", "r²SCAN+rVV10 single point with band energies, 4 runs (cell with vacuum): from 85 s (56 atoms, 9 k-points, bands at 14 k-points) to 3.0 min (84 atoms, 6 k-points, bands at 14 k-points) on 16 vCPUs (AMD EPYC), summing to 8.0 min.", "r²SCAN+rVV10 single point with band energies, 2 runs (28 atoms, bands at 1 k-point): 19 s (12 k-points) and 22 s (18 k-points) on 4 vCPUs (AMD EPYC).", "HSE06 single point with band energies (28 atoms, 18 k-points, bands at 1 k-point): 36 s on 32 vCPUs (AMD EPYC).", "HSE06 single point, 4 runs (cell with vacuum): from 4.9 min (28 atoms, 4 k-points) to 13 min (56 atoms, 2 k-points) on 16 vCPUs (AMD EPYC), summing to 40 min.", "Together these used 21 vCPU-hours.", "These runs were for 4 cuts of its faces together."]}}